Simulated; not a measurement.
{"formula": "BaPd2InSb", "space_group": "P4/nmm", "property": "band gap", "method": {"name": "HSE06, without phonons or spin–orbit coupling", "program": "dft", "known_error": "In our tests HSE06 closed several narrow gaps, of up to 0.3 eV, and an optical one of 0.75 eV. A zero can also be false where the real crystal has a lower symmetry."}, "structure": {"origin_choice": 2, "cell": {"a": 4.739, "c": 10.909}, "sites": [["Ba", "2c", 0.25, 0.25, 0.2388], ["Pd", "2a", 0.75, 0.25, 0], ["Pd", "2c", 0.25, 0.25, 0.6305], ["In", "2b", 0.75, 0.25, 0.5], ["Sb", "2c", 0.25, 0.25, 0.8773]], "relaxed_in": "r²SCAN", "starting_structure": "a calculated one from the Open Quantum Materials Database"}, "values": {"band_gap_eV": 0.0, "band_gap_with_spin_orbit_eV": null}, "ground_state": {"method": "r²SCAN", "program": "dft", "energy_above_hull_meV_per_atom": 49, "band_gap_eV": 0.0, "band_gap_with_spin_orbit_eV": 0.0, "magnetic_order": "none"}, "notes_on_the_results": {"notes": ["HSE06 with spin–orbit coupling wasn't run, since so plain a metal would have no gap with it either."]}, "run_times": {"this_property": ["HSE06 single point with band energies (10 atoms, 64 k-points, bands at 6 k-points): 30 s on 16 vCPUs (AMD EPYC)."]}}